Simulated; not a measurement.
{"formula": "Mn2CoNi9", "space_group": "P4/mmm", "property": "magnetic moments under pressure", "method": {"name": "r²SCAN, from cells of slightly less and more volume with the shape and atoms relaxed, at 0 K", "program": "dft", "known_error": "In our tests of r²SCAN on three strongly magnetic metals, the net moment's fall with pressure was within 12% of the measured one in two of them, but three times too small in YFe₂, and in 29 crystals whose d ln m/d ln V was 1 or more, another meta-GGA found no magnetic order in half, and typically differed by a factor of two in the rest."}, "notes": ["The remaining notes are on the crystal's structure and ground state.", "r²SCAN puts the magnetic metals Cr, Fe and Co too low in energy beside many of their compounds, so one that has been made can seem unstable, most of all where that element is among its competing phases.", "r²SCAN can give a metal moments that are too large, or that the real one lacks, and can choose the wrong order."], "structure": {"cell": {"a": 3.528, "c": 10.615}, "sites": [["Mn", "2g", 0, 0, 0.3327], ["Co", "1a", 0, 0, 0], ["Ni", "1c", 0.5, 0.5, 0], ["Ni", "2e", 0, 0.5, 0.5], ["Ni", "2h", 0.5, 0.5, 0.3305], ["Ni", "4i", 0, 0.5, 0.1608]], "relaxed_in": "r²SCAN", "starting_structure": "a calculated one from the Alexandria database"}, "values": {"log_moment_slope_with_log_volume": 0.53, "hydrostatic_bulk_modulus_GPa": 188}, "ground_state": {"method": "r²SCAN", "program": "dft", "energy_above_hull_meV_per_atom": 3, "magnetic_order": "ferromagnetic"}, "notes_on_the_results": {"notes": ["With 2% less and more volume (steps of 0.02 in ln V), and the shape and atoms relaxed, in the same magnetic order, the pressure changes by +3.74 and −3.77 GPa, which is a bulk modulus of 188 GPa. Each 1% of volume changes a by 0.38% and c by 0.25%.", "The integral of the spin density's size, which is 1.51 μB per atom, changes by −1.09% when squeezed and by +1.03% when stretched, so d ln m/d ln V is 0.53. The net moment changes by −0.254 and +0.129 μB per formula unit."]}, "run_times": {"this_property": ["r²SCAN relaxation in a fixed cell, 7 runs (12 atoms, 726 k-points, spin-polarised): from 24 s (1 step) to 1.7 min (3 steps) on 16 vCPUs, summing to 6.9 min."]}}